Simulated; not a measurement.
{"formula": "MnO2", "space_group": "R-3m", "property": "band gap", "method": {"name": "HSE06, without phonons or spin–orbit coupling", "program": "dft", "known_error": "In our tests on 44 magnetic insulators of 3d metals, HSE06 missed the measured gap, mostly an edge of absorption, by 0.7 eV on average, and was usually too wide."}, "notes": ["The least direct gap is taken within one spin.", "HSE06's band edges were sought on its k-mesh, at points where the ground state's bands lie at or near their edges, and where its own levels pointed to a narrower gap. So a place that symmetry doesn't fix is usually taken from those bands, and is only rough.", "Excitations within a partly filled d shell can absorb light far below this gap.", "Coordinates of k are in the reciprocal axes of the conventional cell.", "The remaining notes are on the crystal's structure and ground state.", "r²SCAN+U+rVV10 can choose the wrong magnetic order, or give one to a crystal that really has none."], "caution": "The crystal's structure or ground state is in some doubt; see the notes after the results.", "values": {"band_gap_eV": 3.3, "gap_type": "indirect", "valence_top_at": "near k = (0, 0.14, 0.5)", "conduction_bottom_at": "near k = (0, 0.3, 0.02)", "least_direct_gap_eV": 3.46, "least_direct_gap_at": "near k = (0, 0.26, 0.16)", "sizes_of_the_largest_moments_within_atomic_spheres_μB": {"Mn": 2.7}}, "measured": ["Measured on MnO2 (β): band gap 0.26 eV (thermal gap from intrinsic conduction, intrinsic conductivity vs temperature).", "Measured on MnO2 (β, P42/mnm): band gap 0.26 eV.", "Measured on MnO2 (P42/mnm): band gap 0.26 eV (powder).", "Measured on MnO2 (P42/mnm): ordered moment 2.34 μB (for Mn).", "Measured on MnO2 (rutile, P42/mnm): ordered moment 2.34 μB (for Mn, neutron scattering)."], "structure": {"cell": {"a": 2.864, "c": 26.455}, "sites": [["Mn", "3a", 0, 0, 0], ["Mn", "3b", 0, 0, 0.5], ["O", "6c", 0, 0, 0.1309], ["O", "6c", 0, 0, 0.2976]], "relaxed_in": "r²SCAN+U+rVV10 (U = 1.7 eV on Mn)", "starting_structure": "a calculated one from the Alexandria database"}, "ground_state": {"method": "r²SCAN+U+rVV10", "program": "dft", "energy_above_hull_meV_per_atom": 72, "band_gap_eV": 2.12, "magnetic_order": "ferromagnetic"}, "notes_on_the_results": {"notes": ["Both edges belong to the majority spin.", "The remaining notes are on the crystal's structure and ground state.", "The crystal lies 72 meV per atom above another structure of this formula, a measured one (COD 1514234) in space group P4_2/mnm.", "The gap depends on the magnetic order: on the k-points of the final runs in r²SCAN+U+rVV10, an order with opposed spins at +1.6 meV per Mn has a gap about 0.3 eV wider than the given order's."]}, "run_times": {"this_property": ["HSE06 single point with band energies (6 atoms, 98 k-points, bands at 3 k-points, spin-polarised): 16 s on 16 vCPUs (Intel Xeon)."]}}